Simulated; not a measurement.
{"material": "amorphous Si₈₂C₁₃H₅ at 2.336 g/cm³", "family": "covalent amorphous films", "design": {"base": "Si", "second": "H", "second_percent": 5, "third": "C", "third_percent": 13, "fourth": null, "fourth_percent": 0, "packing": 99}, "nominal_atomic_percent": {"C": 13.0, "H": 5.0, "Si": 82.0}, "method": "One cell of this glass, which learned potentials quenched from the melt and DFT then relaxed. One cell's values scatter about the glass's. Springs hindered gas molecules from forming while it was hot, and where there is Si they also hinder any O from bonding to C or H. The density is an input. So fast a quench leaves far more dangling bonds than a real film has, and the composition may really crystallise or unmix. VASP then calculated the cells in r²SCAN+rVV10 at one k-point, without spin. A cell counts as relaxed if no force is over 0.15 eV/Å. A learned potential proposes how the ions follow a strain or a field, and directions in which it slides are pinned. That can leave one cell's modulus a fifth too high. The moduli are Voigt's averages, an upper bound. Neighbours are counted within 0.4 Å of the sum of their covalent radii but not across four-membered rings, and their means are over the atoms other than hydrogen. The mean bond length averages each kind of bond's median, and leaves out bonds to hydrogen. The formation energy is from the elements' crystals and molecules, whose runs had their own cutoff and k-meshes, with no correction. The electrons' responses are plain r²SCAN's. The spectrum is of independent electrons on a finer mesh, with the empty bands raised by HSE06's shift. The index is at 633 nm, from ε∞ in a finite field, with that spectrum's dispersion. A defect's absorption can pull a cell's index below √ε∞.", "check_against_measurements": {"summary": "Against measurements on deposited films, at their measured densities, this method's mean error, and its root-mean-square error in a change, were: Young's modulus 15% high and 31% (9 cases, and 4 with no value); index 31% high and 76% (10 cases, and 7 with no value); dielectric constant κ 4% low and 23% (13 cases, and 1 with no value). Over amorphous materials of all sorts, they were 1% high and 2% for 50 bond lengths, and 1% high and 13% for 53 coordination numbers. The index did no better than predicting no change. No formation energy or thermal conductivity was compared.", "properties": {"Young's modulus": {"bar": "missed, with an error in a change of 31%, against a bar of 22% and 143% for predicting no change", "least_change_taken_as_resolved": "37%"}, "dielectric constant κ": {"bar": "missed, with an error in a change of 23%, against a bar of 15% and 40% for predicting no change", "least_change_taken_as_resolved": "27%"}, "mean bond length": {"bar": "missed, with an error in a change of 2.7% among films, against a bar of 2% and 22% for predicting no change", "least_change_taken_as_resolved": "4%"}, "mean coordination number": {"bar": "missed, with an error in a change of 13% (15% among films), against a bar of 10% and 69% for predicting no change", "least_change_taken_as_resolved": "17%"}}, "failed": {"refractive index": "an error in a change of 76%, against a bar of 3.5% and 18% for predicting no change"}}, "atoms_in_the_cell": {"C": 13, "H": 6, "Si": 85}, "density_g_per_cm3": 2.336, "youngs_modulus_gpa": 116.642, "mean_coordination": 3.939, "mean_bond_length_angstrom": 2.266, "formation_energy_ev_per_atom": 0.283, "pressure_gpa": -2.252, "bulk_modulus_gpa": 74.273, "shear_modulus_gpa": 47.099, "hse06_gap_between_levels_at_gamma_ev": 0.186, "failures": ["It gave no response to a field. Its gap in r²SCAN is under 0.25 eV, which is too narrow for a finite field."], "structure_from_the_learned_potential": {"cubic_cell_side_angstrom": 12.192, "positions_angstrom": {"C": [[0.939, 4.027, 11.332], [10.425, 4.387, 9.814], [5.458, 8.286, 9.145], [1.3, 6.934, 8.057], [3.868, 7.143, 6.95], [8.161, 5.031, 1.721], [6.182, 8.899, 6.384], [6.022, 10.095, 7.036], [3.232, 2.047, 11.305], [10.468, 3.947, 0.682], [2.587, 2.093, 9.914], [11.961, 6.977, 8.266], [2.969, 9.998, 8.287]], "H": [[5.596, 10.682, 1.44], [3.3, 1.85, 9.112], [2.51, 3.216, 4.449], [11.559, 7.429, 7.347], [11.843, 6.293, 10.769], [3.658, 6.336, 7.677]], "Si": [[4.956, 2.977, 11.374], [0.206, 2.007, 6.113], [11.335, 3.512, 11.264], [7.259, 8.229, 9.757], [7.372, 5.85, 9.929], [3.848, 0.256, 11.918], [2.83, 9.614, 3.614], [10.808, 7.855, 9.554], [0.914, 5.394, 2.571], [11.34, 1.14, 10.914], [1.835, 10.557, 9.799], [7.783, 1.518, 2.201], [9.172, 3.108, 9.122], [1.123, 1.721, 2.085], [10.863, 7.869, 3.974], [8.605, 2.727, 6.761], [0.54, 0.276, 7.584], [1.448, 9.861, 1.709], [8.679, 3.324, 0.963], [1.209, 0.733, 9.732], [1.402, 5.746, 6.434], [5.059, 4.138, 2.675], [1.387, 9.626, 5.514], [10.26, 1.902, 5.198], [6.039, 7.77, 2.742], [6.913, 10.996, 4.154], [12.076, 5.89, 4.626], [1.837, 1.88, 4.384], [8.565, 5.133, 3.626], [2.36, 11.216, 6.894], [2.393, 8.348, 7.338], [7.748, 12.014, 10.738], [8.632, 11.503, 2.597], [10.644, 11.934, 3.792], [9.669, 5.722, 0.765], [7.952, 2.274, 11.014], [11.746, 9.995, 10.135], [2.668, 10.387, 11.951], [7.189, 1.963, 4.462], [7.022, 5.562, 7.555], [9.137, 6.36, 7.038], [9.01, 8.419, 8.165], [3.048, 6.971, 1.401], [9.453, 10.267, 6.794], [0.724, 7.385, 1.148], [3.005, 4.669, 1.705], [0.605, 3.838, 7.489], [3.937, 0.701, 1.986], [11.178, 11.303, 12.133], [7.283, 4.23, 5.404], [5.607, 5.386, 11.421], [5.437, 11.858, 10.177], [6.753, 1.425, 7.304], [6.41, 5.693, 1.556], [6.061, 1.84, 9.582], [11.172, 9.95, 5.08], [9.588, 5.926, 10.58], [3.819, 7.516, 3.5], [3.484, 0.418, 5.333], [2.337, 6.2, 9.534], [4.888, 10.022, 8.627], [11.635, 3.591, 2.12], [0.968, 5.959, 11.407], [0.092, 11.783, 1.979], [4.394, 7.195, 10.3], [8.862, 7.139, 4.807], [9.519, 9.92, 0.92], [2.092, 3.033, 0.291], [4.966, 4.225, 5.016], [5.608, 7.487, 7.428], [4.503, 11.345, 3.653], [5.987, 9.326, 0.946], [7.752, 9.716, 11.617], [7.081, 8.698, 4.723], [9.589, 0.737, 9.415], [4.048, 8.523, 12.142], [10.849, 11.303, 8.317], [5.609, 2.2, 1.472], [10.561, 4.019, 4.144], [5.146, 1.994, 5.688], [11.048, 5.235, 8.186], [1.75, 3.795, 9.602], [3.521, 6.122, 5.418], [7.241, 11.415, 6.476], [10.615, 7.799, 1.632]]}}, "structure_relaxed_by_dft": {"cubic_cell_side_angstrom": 12.192, "positions_angstrom": {"C": [[0.932, 4.028, 11.329], [10.398, 4.42, 9.81], [5.434, 8.313, 9.175], [1.28, 6.932, 8.042], [3.845, 7.142, 6.975], [8.157, 5.048, 1.701], [6.158, 8.878, 6.378], [6.016, 10.086, 7.028], [3.232, 2.034, 11.292], [10.444, 3.936, 0.652], [2.587, 2.078, 9.887], [11.932, 6.968, 8.238], [2.955, 10.01, 8.279]], "H": [[5.607, 10.704, 1.452], [3.318, 1.843, 9.09], [2.502, 3.232, 4.503], [11.537, 7.439, 7.318], [11.816, 6.326, 10.79], [3.625, 6.352, 7.726]], "Si": [[4.96, 3.006, 11.362], [0.12, 2.003, 6.071], [11.33, 3.51, 11.241], [7.246, 8.28, 9.785], [7.372, 5.94, 10.023], [3.847, 0.222, 11.85], [2.832, 9.568, 3.617], [10.805, 7.859, 9.546], [0.987, 5.422, 2.547], [11.333, 1.146, 10.904], [1.823, 10.559, 9.789], [7.76, 1.463, 2.093], [9.112, 3.128, 9.221], [1.58, 1.48, 2.106], [10.845, 7.87, 4.012], [8.629, 2.826, 6.892], [0.508, 0.295, 7.565], [1.445, 9.811, 1.705], [8.656, 3.325, 0.963], [1.203, 0.732, 9.714], [1.412, 5.719, 6.42], [5.079, 4.135, 2.689], [1.368, 9.633, 5.508], [10.119, 1.915, 5.179], [6.061, 7.782, 2.74], [6.906, 11.016, 4.13], [12.091, 5.886, 4.612], [1.863, 1.875, 4.462], [8.564, 5.141, 3.587], [2.343, 11.229, 6.886], [2.365, 8.354, 7.34], [7.71, 12.065, 10.747], [8.63, 11.461, 2.545], [10.64, 11.963, 3.734], [9.679, 5.748, 0.78], [7.846, 2.323, 11.06], [11.745, 10.001, 10.086], [2.646, 10.371, 11.941], [7.367, 1.841, 4.395], [6.937, 5.516, 7.712], [9.027, 6.33, 7.079], [8.989, 8.413, 8.182], [3.057, 6.965, 1.457], [9.451, 10.241, 6.78], [0.714, 7.392, 1.142], [3.05, 4.646, 1.682], [0.555, 3.827, 7.474], [3.933, 0.645, 1.937], [11.24, 11.299, 12.114], [7.356, 4.092, 5.277], [5.584, 5.417, 11.448], [5.419, 11.888, 10.136], [6.822, 1.417, 7.325], [6.397, 5.704, 1.556], [6.004, 1.891, 9.516], [11.167, 9.977, 5.054], [9.596, 5.972, 10.613], [3.86, 7.482, 3.548], [3.536, 0.44, 5.412], [2.322, 6.185, 9.52], [4.873, 10.041, 8.623], [11.606, 3.731, 2.107], [0.948, 5.97, 11.401], [0.141, 11.755, 1.964], [4.372, 7.203, 10.316], [8.839, 7.118, 4.834], [9.55, 9.916, 0.894], [2.092, 3.029, 0.279], [5.035, 4.203, 5.043], [5.581, 7.484, 7.465], [4.473, 11.342, 3.686], [5.994, 9.349, 0.949], [7.767, 9.766, 11.615], [7.082, 8.708, 4.725], [9.565, 0.747, 9.416], [4.036, 8.529, 12.171], [10.814, 11.332, 8.296], [5.597, 2.195, 1.455], [10.54, 4.039, 4.141], [5.294, 1.947, 5.638], [10.992, 5.238, 8.157], [1.765, 3.791, 9.582], [3.555, 6.073, 5.455], [7.263, 11.399, 6.451], [10.62, 7.807, 1.671]]}}, "run_times": ["melt and quenches on learned NEPs in LAMMPS, and an anneal on PET-MAD-S 1.6, 6 runs (102 to 108 atoms): 5,771 to 8,025 s each on 4 vCPUs (AMD EPYC).", "r²SCAN+rVV10 relaxation in VASP, 6 runs (102 to 108 atoms): 440 to 1,539 s each on 16 vCPUs (AMD EPYC).", "r²SCAN response to a field in VASP, 2 runs (102 to 104 atoms): 1,753 to 2,241 s each on 16 vCPUs (AMD EPYC).", "r²SCAN+rVV10 force constants in VASP, 2 runs (102 to 104 atoms): 804 to 1,082 s each on 16 vCPUs (AMD EPYC).", "r²SCAN+rVV10 elastic constants in VASP, 6 runs (102 to 108 atoms): 709 to 1,501 s each on 16 vCPUs (AMD EPYC, Intel Xeon).", "HSE06 levels in VASP, 4 runs (102 to 104 atoms): 110 to 150 s each on 16 vCPUs (AMD EPYC).", "r²SCAN optical spectrum in VASP, 4 runs (102 to 104 atoms): 602 to 1,477 s each on 16 vCPUs (AMD EPYC).", "r²SCAN response to a field in VASP, with no result, 2 runs: 87 to 91 s each on 16 vCPUs (AMD EPYC)."]}